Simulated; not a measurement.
{"formula": "KCeNbO5", "space_group": "C2/c", "property": "band gap", "method": {"name": "HSE06, without phonons or spin–orbit coupling, but for the values that name the coupling", "program": "dft", "known_error": "In our three tests on gaps that end in an empty f level, HSE06 without spin–orbit coupling lay 0 to 1.1 eV above the measured optical gap."}, "notes": ["The change that spin–orbit coupling makes to the gap is from HSE06 made self-consistent with it.", "Coordinates of k are in the reciprocal axes of the conventional cell."], "values": {"band_gap_eV": 3.99, "gap_type": "indirect, but nearly direct", "valence_top_at": "zone-boundary point k = (0, 1, 0)", "conduction_bottom_at": "Γ", "least_direct_gap_eV": 4.01, "least_direct_gap_at": "zone-boundary point k = (0, 1, 0)", "band_gap_with_spin_orbit_eV": 3.88, "least_direct_gap_with_spin_orbit_eV": 3.9}, "structure": {"cell": {"a": 7.609, "b": 10.174, "c": 8.014, "beta": 113.65}, "sites": [["K", "4e", 0, 0.3281, 0.25], ["Ce", "4a", 0, 0, 0], ["Nb", "4e", 0, 0.6842, 0.25], ["O", "4e", 0, 0.0659, 0.25], ["O", "8f", 0.098, 0.21, 0.6188], ["O", "8f", 0.186, 0.4254, 0.9078]], "relaxed_in": "r²SCAN", "starting_structure": "a calculated one from the Alexandria database"}, "ground_state": {"method": "r²SCAN", "program": "dft", "energy_above_hull_meV_per_atom": 115, "band_gap_eV": 2.32, "magnetic_order": "none"}, "run_times": {"this_property": ["HSE06 single point with band energies, 2 runs (16 atoms): 41 s (18 k-points, bands at 6 k-points) and 2.7 min (45 k-points, bands at 7 k-points) on 16 vCPUs.", "r²SCAN+SOC single point with band energies (16 atoms, 3×3×3 k-mesh, with a search for the band edges over many further k-points): 12 s on 16 vCPUs (Intel Xeon).", "HSE06+SOC single point with band energies (16 atoms, 18 k-points, bands at 1 k-point): 10 min on 16 vCPUs (Intel Xeon).", "Together these used 3.7 vCPU-hours."]}}